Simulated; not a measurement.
{"material": "monolayer α-In₂Se₃ (tetrahedral In down) on NiTe₂", "family": "contacts to monolayer semiconductors", "design": {"channel": "tetra-down-In2Se3", "contact": "NiTe2", "face": null}, "system": "monolayer α-In₂Se₃ (tetrahedral In down) on NiTe₂", "channel": "α-In₂Se₃ (tetrahedral In down)", "contact": "NiTe₂", "contact_structure": "1T", "contact_face": "(0001)", "method": "One unstrained sheet on a slab of the contact, relaxed in r²SCAN+rVV10 by our DFT code, with 0.1 eV of Gaussian smearing, from a structure that the learned potential PET-MAD had chosen and relaxed. The free sheet's HSE06 band edges, with spin–orbit shifts from r²SCAN in VASP, are placed by the electrostatic potential at the sheet's innermost atoms. The values are the cells' weighted mean.", "check_against_measurements": {"summary": "Against published spectra of 18 monolayers on clean conductors (such as those of Bruix et al.), hole barriers were 0.20 eV off (root mean square, and 0.64 at worst), and the change from one channel to another 0.13 eV off, while three monolayer transistors' electron barriers (Xing et al. and Liu et al.) were 0.16 to 0.63 eV under the calculated ones. The change from one contact to another is much less sure: in those spectra it was 0.23 eV off, no better than predicting no change (0.20), and in devices, mostly of thicker flakes that were calculated as one sheet, it was 0.34 eV off against 0.42, a gain that rests on one laboratory's series, with only 5 of 14 large calculated changes measured at half their size or more. One more measured contact gave no result, as its relaxation didn't settle. A later comparison, with one spectrum each of MoSSe, WSSe, PtTe₂, phosphorene, arsenene and PbI₂ (such as that of Sakano et al.), was worse: their hole barriers were 0.38 eV off (0.73 for phosphorene), and a change of channel 0.41 eV, against 0.73 for predicting none. Beyond those, only the dichalcogenides of Mo and W, PtSe₂, InSe and GaSe were compared. The other properties, the metallic compounds and most of the other contacts weren't.", "properties": {"electron barrier": {"bar": "missed, with an error of 0.23 eV in a change of contact in spectra, against 0.20 for predicting no change, though it met the bar in devices and, over all the spectra, for a change of channel", "least_change_taken_as_resolved": "0.45 eV"}, "hole barrier": {"bar": "missed, with an error of 0.23 eV in a change of contact in spectra, against 0.20 for predicting no change, though it met the bar in devices and, over all the spectra, for a change of channel", "least_change_taken_as_resolved": "0.45 eV"}}, "failed": {"a barrier's change between two contacts, against spectra": "an error in a change of 0.23 eV, against a bar of 0.40 and 0.20 for predicting no change, though it beat that against devices"}}, "limits": "This is an ideal, clean and static contact to an undoped sheet, unlike a metal that is evaporated straight onto one. The free sheet's edges are moved rigidly, which leaves out the contact's screening of the gap and the mixing of their states. Barriers read from transistors can be far lower. Only pure Fe, Co and Ni have spin, and no charge density wave is looked for, though a contact's free top layer can relax into one. The sheet can shift one thin slab's work function by up to about 0.3 eV.", "notes": ["its edges are moved with the potential at its middle, so once carriers enter a band that lies on one side, the barriers can be off by about 0.3 eV"], "definitions": "The electron barrier is the sheet's conduction edge less the Fermi level, and the hole barrier the Fermi level less its valence edge. The spacing is between the two facing planes of atoms. The work of separation parts the two without letting either relax.", "free_sheet": {"structure": "α", "lattice_A": [4.028, 4.028], "ionisation_energy_eV": 5.498, "electron_affinity_eV": 3.96}, "values": {"electron_barrier_eV": 0.596, "hole_barrier_eV": 0.942, "work_function_of_slab_underside_eV": 4.649, "vacuum_level_change_on_adding_sheet_eV": 1.275, "rigid_work_of_separation_J_per_m2": 0.252, "spacing_between_outer_planes_A": 3.476}, "cells": [{"contact_thickness": "2 layers", "contact_strains": [0.005, 0.005], "area_A2": 168.6, "weight": 1, "values": {"electron_barrier_eV": 0.596, "hole_barrier_eV": 0.942, "work_function_of_slab_underside_eV": 4.649, "vacuum_level_change_on_adding_sheet_eV": 1.275, "rigid_work_of_separation_J_per_m2": 0.252, "spacing_between_outer_planes_A": 3.476}, "largest_force_eV_per_A": 0.037, "structure_from_learned_potential": {"cell_A": [[0.0, 13.953, 0.0], [-12.083, -6.976, 0.0], [0.0, 0.0, 32.199]], "symbols": ["Se", "In", "Se", "In", "Se", "Se", "In", "Se", "In", "Se", "Se", "In", "Se", "In", "Se", "Se", "In", "Se", "In", "Se", "Se", "In", "Se", "In", "Se", "Se", "In", "Se", "In", "Se", "Se", "In", "Se", "In", "Se", "Se", "In", "Se", "In", "Se", "Se", "In", "Se", "In", "Se", "Se", "In", "Se", "In", "Se", "Se", "In", "Se", "In", "Se", "Se", "In", "Se", "In", "Se", "Te", "Te", "Te", "Te", "Te", "Te", "Te", "Te", "Te", "Te", "Te", "Te", "Te", "Ni", "Ni", "Ni", "Ni", "Ni", "Ni", "Ni", "Ni", "Ni", "Ni", "Ni", "Ni", "Ni", "Te", "Te", "Te", "Te", "Te", "Te", "Te", "Te", "Te", "Te", "Te", "Te", "Te", "Te", "Te", "Te", "Te", "Te", "Te", "Te", "Te", "Te", "Te", "Te", "Te", "Te", "Ni", "Ni", "Ni", "Ni", "Ni", "Ni", "Ni", "Ni", "Ni", "Ni", "Ni", "Ni", "Ni", "Te", "Te", "Te", "Te", "Te", "Te", "Te", "Te", "Te", "Te", "Te", "Te", "Te"], "positions_A": [[-12.198, 5.425, 18.435], [-12.207, 7.75, 19.684], [-12.194, 7.772, 22.194], [-10.18, 6.615, 23.9], [-12.191, 5.444, 25.192], [-8.156, 5.425, 18.485], [-8.187, 7.763, 19.707], [-8.167, 7.775, 22.214], [-6.148, 6.611, 23.911], [-8.166, 5.442, 25.199], [-10.196, 8.908, 18.444], [-10.194, 11.258, 19.658], [-10.178, 11.263, 22.168], [-8.163, 10.102, 23.888], [-10.182, 8.947, 25.189], [-12.193, 12.432, 18.396], [-12.197, 14.752, 19.648], [-12.19, 14.759, 22.159], [-10.177, 13.588, 23.851], [-12.183, 12.431, 25.172], [-6.184, 8.948, 18.475], [-6.174, 11.288, 19.684], [-6.15, 11.273, 22.194], [-4.129, 10.101, 23.893], [-6.148, 8.944, 25.197], [-8.182, 12.423, 18.411], [-8.163, 14.749, 19.658], [-8.156, 14.756, 22.169], [-6.148, 13.584, 23.88], [-8.171, 12.431, 25.177], [-10.169, 15.902, 18.403], [-10.193, 18.207, 19.685], [-10.177, 18.24, 22.194], [-8.165, 17.071, 23.887], [-10.178, 15.902, 25.176], [-2.14, 8.957, 18.427], [-2.144, 11.269, 19.681], [-2.124, 11.272, 22.19], [-0.104, 10.101, 23.874], [-2.109, 8.935, 25.184], [-4.153, 12.437, 18.433], [-4.124, 14.756, 19.684], [-4.128, 14.756, 22.194], [-2.121, 13.589, 23.888], [-4.134, 12.427, 25.193], [-6.126, 15.924, 18.443], [-6.127, 18.236, 19.706], [-6.139, 18.244, 22.213], [-4.136, 17.073, 23.895], [-6.152, 15.905, 25.19], [-2.113, 15.915, 18.429], [-2.102, 18.244, 19.673], [-2.117, 18.244, 22.183], [-0.111, 17.08, 23.874], [-2.116, 15.916, 25.191], [-4.124, 19.43, 18.466], [-4.143, 21.755, 19.697], [-4.136, 21.741, 22.204], [-2.117, 20.565, 23.874], [-4.123, 19.402, 25.194], [0.01, 0.043, 15.026], [-0.936, 3.75, 15.047], [-3.734, 1.07, 15.033], [-6.474, -1.614, 15.035], [-9.248, -4.269, 15.016], [-1.86, 7.486, 15.039], [-4.678, 4.81, 14.977], [-7.462, 2.169, 15.021], [-10.215, -0.523, 15.076], [-2.764, 11.268, 15.035], [-5.542, 8.566, 14.968], [-8.361, 5.945, 14.961], [-11.162, 3.261, 15.041], [-1.56, 1.623, 13.721], [-2.48, 5.355, 13.717], [-5.288, 2.664, 13.697], [-8.054, -0.006, 13.745], [-10.84, -2.665, 13.752], [-3.37, 9.117, 13.705], [-6.19, 6.439, 13.648], [-8.996, 3.773, 13.704], [-11.762, 1.082, 13.759], [-4.321, -1.082, 13.719], [-7.096, -3.751, 13.697], [-9.912, 7.554, 13.69], [-0.607, 11.834, 13.72], [-2.162, -0.522, 12.431], [-3.113, 3.216, 12.426], [-5.892, 0.51, 12.434], [-8.673, -2.141, 12.448], [-11.478, -4.792, 12.436], [-4.0, 6.977, 12.406], [-6.827, 4.279, 12.398], [-9.602, 1.606, 12.453], [-0.302, 5.917, 12.46], [-4.921, 10.731, 12.421], [-7.74, 8.072, 12.393], [-10.534, 5.398, 12.42], [-1.202, 9.675, 12.443], [0.0, 0.0, 9.598], [-0.93, 3.756, 9.598], [-3.718, 1.073, 9.598], [-6.506, -1.61, 9.598], [-9.295, -4.293, 9.598], [-1.859, 7.513, 9.598], [-4.648, 4.83, 9.598], [-7.436, 2.147, 9.598], [-10.224, -0.537, 9.598], [-2.788, 11.27, 9.598], [-5.577, 8.586, 9.598], [-8.366, 5.903, 9.598], [-11.154, 3.22, 9.598], [-1.549, 1.61, 8.321], [-2.479, 5.366, 8.321], [-5.267, 2.683, 8.321], [-8.056, 0.0, 8.321], [-10.844, -2.683, 8.321], [-3.408, 9.123, 8.321], [-6.197, 6.44, 8.321], [-8.985, 3.756, 8.321], [-11.774, 1.073, 8.321], [-4.338, -1.073, 8.321], [-7.126, -3.756, 8.321], [-9.915, 7.513, 8.321], [-0.62, 11.806, 8.321], [-2.169, -0.537, 7.0], [-3.098, 3.22, 7.0], [-5.887, 0.537, 7.0], [-8.675, -2.147, 7.0], [-11.464, -4.83, 7.0], [-4.028, 6.976, 7.0], [-6.816, 4.293, 7.0], [-9.605, 1.61, 7.0], [-0.31, 5.903, 7.0], [-4.957, 10.733, 7.0], [-7.746, 8.05, 7.0], [-10.534, 5.366, 7.0], [-1.239, 9.66, 7.0]]}, "structure_after_dft": {"cell_A": [[0.0, 13.953, 0.0], [-12.083, -6.976, 0.0], [0.0, 0.0, 32.199]], "symbols": ["Se", "In", "Se", "In", "Se", "Se", "In", "Se", "In", "Se", "Se", "In", "Se", "In", "Se", "Se", "In", "Se", "In", "Se", "Se", "In", "Se", "In", "Se", "Se", "In", "Se", "In", "Se", "Se", "In", "Se", "In", "Se", "Se", "In", "Se", "In", "Se", "Se", "In", "Se", "In", "Se", "Se", "In", "Se", "In", "Se", "Se", "In", "Se", "In", "Se", "Se", "In", "Se", "In", "Se", "Te", "Te", "Te", "Te", "Te", "Te", "Te", "Te", "Te", "Te", "Te", "Te", "Te", "Ni", "Ni", "Ni", "Ni", "Ni", "Ni", "Ni", "Ni", "Ni", "Ni", "Ni", "Ni", "Ni", "Te", "Te", "Te", "Te", "Te", "Te", "Te", "Te", "Te", "Te", "Te", "Te", "Te", "Te", "Te", "Te", "Te", "Te", "Te", "Te", "Te", "Te", "Te", "Te", "Te", "Te", "Ni", "Ni", "Ni", "Ni", "Ni", "Ni", "Ni", "Ni", "Ni", "Ni", "Ni", "Ni", "Ni", "Te", "Te", "Te", "Te", "Te", "Te", "Te", "Te", "Te", "Te", "Te", "Te", "Te"], "positions_A": [[-12.198, 5.428, 18.435], [-12.203, 7.753, 19.688], [-12.193, 7.768, 22.197], [-10.179, 6.619, 23.903], [-12.195, 5.447, 25.195], [-8.158, 5.436, 18.5], [-8.182, 7.772, 19.726], [-8.164, 7.77, 22.234], [-6.147, 6.614, 23.932], [-8.17, 5.443, 25.216], [-10.188, 8.911, 18.45], [-10.186, 11.264, 19.655], [-10.178, 11.257, 22.166], [-8.164, 10.102, 23.884], [-10.188, 8.954, 25.193], [-12.197, 12.425, 18.397], [-12.201, 14.747, 19.648], [-12.197, 14.756, 22.16], [-10.177, 13.589, 23.83], [-12.182, 12.434, 25.165], [-6.174, 8.943, 18.488], [-6.163, 11.289, 19.691], [-6.149, 11.264, 22.201], [-4.128, 10.103, 23.895], [-6.149, 8.952, 25.213], [-8.17, 12.428, 18.413], [-8.16, 14.752, 19.664], [-8.154, 14.756, 22.175], [-6.148, 13.583, 23.87], [-8.175, 12.434, 25.174], [-10.174, 15.908, 18.417], [-10.196, 18.216, 19.695], [-10.175, 18.242, 22.204], [-8.162, 17.075, 23.889], [-10.181, 15.901, 25.172], [-2.147, 8.949, 18.433], [-2.14, 11.267, 19.684], [-2.127, 11.268, 22.194], [-0.101, 10.107, 23.862], [-2.104, 8.94, 25.188], [-4.149, 12.436, 18.429], [-4.122, 14.754, 19.687], [-4.132, 14.754, 22.196], [-2.121, 13.592, 23.879], [-4.135, 12.432, 25.195], [-6.128, 15.926, 18.445], [-6.133, 18.232, 19.723], [-6.144, 18.244, 22.231], [-4.138, 17.076, 23.893], [-6.151, 15.903, 25.196], [-2.113, 15.909, 18.426], [-2.102, 18.233, 19.677], [-2.125, 18.239, 22.187], [-0.114, 17.083, 23.858], [-2.116, 15.919, 25.19], [-4.132, 19.42, 18.479], [-4.14, 21.744, 19.716], [-4.144, 21.734, 22.224], [-2.117, 20.57, 23.868], [-4.117, 19.402, 25.207], [0.002, 0.033, 14.972], [-0.945, 3.746, 14.989], [-3.731, 1.066, 14.981], [-6.471, -1.617, 14.981], [-9.263, -4.279, 14.96], [-1.859, 7.498, 14.976], [-4.674, 4.811, 14.933], [-7.453, 2.162, 14.962], [-10.216, -0.528, 15.013], [-2.767, 11.273, 14.98], [-5.546, 8.572, 14.928], [-8.366, 5.934, 14.917], [-11.156, 3.261, 14.979], [-1.562, 1.618, 13.668], [-2.481, 5.361, 13.666], [-5.28, 2.668, 13.648], [-8.052, -0.007, 13.69], [-10.847, -2.67, 13.695], [-3.38, 9.126, 13.654], [-6.192, 6.441, 13.617], [-8.99, 3.769, 13.644], [-11.762, 1.083, 13.698], [-4.323, -1.078, 13.665], [-7.105, -3.752, 13.652], [-9.919, 7.541, 13.642], [-0.612, 11.83, 13.665], [-2.166, -0.525, 12.388], [-3.108, 3.218, 12.386], [-5.89, 0.514, 12.394], [-8.679, -2.145, 12.411], [-11.482, -4.802, 12.397], [-4.007, 6.982, 12.371], [-6.818, 4.283, 12.36], [-9.599, 1.602, 12.41], [-0.305, 5.916, 12.42], [-4.932, 10.735, 12.382], [-7.745, 8.065, 12.361], [-10.537, 5.388, 12.376], [-1.209, 9.674, 12.401], [0.0, 0.0, 9.634], [-0.93, 3.756, 9.634], [-3.718, 1.073, 9.634], [-6.506, -1.61, 9.634], [-9.295, -4.293, 9.634], [-1.859, 7.513, 9.634], [-4.648, 4.83, 9.634], [-7.436, 2.147, 9.634], [-10.224, -0.537, 9.634], [-2.788, 11.27, 9.634], [-5.577, 8.586, 9.634], [-8.366, 5.903, 9.634], [-11.154, 3.22, 9.634], [-1.549, 1.61, 8.36], [-2.479, 5.366, 8.36], [-5.267, 2.683, 8.36], [-8.056, 0.0, 8.36], [-10.844, -2.683, 8.36], [-3.408, 9.123, 8.36], [-6.197, 6.44, 8.36], [-8.985, 3.756, 8.36], [-11.774, 1.073, 8.36], [-4.338, -1.073, 8.36], [-7.126, -3.756, 8.36], [-9.915, 7.513, 8.36], [-0.62, 11.806, 8.36], [-2.169, -0.537, 7.047], [-3.098, 3.22, 7.047], [-5.887, 0.537, 7.047], [-8.675, -2.147, 7.047], [-11.464, -4.83, 7.047], [-4.028, 6.976, 7.047], [-6.816, 4.293, 7.047], [-9.605, 1.61, 7.047], [-0.31, 5.903, 7.047], [-4.957, 10.733, 7.047], [-7.746, 8.05, 7.047], [-10.534, 5.366, 7.047], [-1.239, 9.66, 7.047]]}}], "notes_on_the_results": {"notes": ["the sheet is polar, so its ionisation energy and affinity are those of the side that faces the contact; on the free sheet's far side the vacuum level differs from that side's by +1.36 eV, in r²SCAN"]}, "run_times": ["starting structure from the learned potential PET-MAD (138 atoms): 46 s on 16 vCPUs (Intel Xeon).", "r²SCAN+rVV10 relaxation in our DFT code (138 atoms): 2,237 s on 60 vCPUs (Intel Xeon).", "r²SCAN+rVV10 single point in our DFT code (138 atoms): 687 s on 60 vCPUs (Intel Xeon).", "r²SCAN+rVV10 single points on the whole and its two parts in our DFT code (138 atoms): 985 s on 60 vCPUs (Intel Xeon)."]}